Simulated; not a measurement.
{"formula": "NaLaPo2", "space_group": "R-3m", "property": "electric field gradients and quadrupole couplings", "method": {"name": "r²SCAN+rVV10", "program": "dft", "known_error": "In our tests on 74 crystals, 83 quadrupole couplings of various elements lay typically 10% from the measured ones, and within 25% four times in five, though small ones can be far off."}, "notes": ["The gradients are for atoms at rest. Vzz is the tensor's principal value of largest size. A coupling is the size of eQVzz/h, for the isotope's tabulated quadrupole moment Q (Stone, IAEA, INDC(NDS)-0833, 2021).", "Spin–orbit coupling is left out, which can move the gradients at and beside Po. In our tests it moved some heavy elements' by next to nothing, and Bi's in Bi₂Se₃ by over half.", "We haven't compared a gradient at Po with measurement, so the known error doesn't cover it.", "The remaining notes are on the crystal's structure and ground state.", "Nearly all the compounds of Po from which the hull is built are copies of like elements' compounds, so a missing competing phase is likelier than usual.", "Without spin–orbit coupling, the gap in r²SCAN+rVV10 of a compound of Pb, Bi or Po can be far wider than the real one, as it is in PbTe and Bi₂Te₃.", "With spin–orbit coupling a gap in r²SCAN+rVV10 is usually too narrow, so it needn't be nearer the real one than the gap without."], "structure": {"cell": {"a": 4.707, "c": 22.719}, "sites": [["Na", "3a", 0, 0, 0], ["La", "3b", 0, 0, 0.5], ["Po", "6c", 0, 0, 0.2494]], "relaxed_in": "r²SCAN+rVV10", "starting_structure": "a guess, made by putting other elements into another crystal's structure, with its cell estimated from like compounds, by learned potentials and a fit to DFT's volumes"}, "values": {"sites": {"Na": {"Vzz_1e21_V_per_m2": 0.0}, "La": {"Vzz_1e21_V_per_m2": 0.98, "asymmetry": 0.0, "isotope": "139La", "quadrupole_coupling_size_MHz": 4.89, "highest_NQR_line_MHz": 1.05}, "Po": {"Vzz_1e21_V_per_m2": 0.143, "asymmetry": 0.0}}}, "ground_state": {"method": "r²SCAN+rVV10", "program": "dft", "energy_above_hull_meV_per_atom": 0, "magnetic_order": "none"}, "notes_on_the_results": {"notes": ["At Na, Vzz is under 0.005 in size, and is counted as zero."]}, "run_times": {"this_property": ["r²SCAN+rVV10 single point with electric field gradients (4 atoms, 256 k-points): 15 s on 4 vCPUs (Intel Xeon)."]}}